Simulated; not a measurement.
{"material": "amorphous SiO₂/largely crystalline HfO₂ with an oxide layer of 75% Ga and 25% W", "family": "dipole layers between amorphous silica and largely crystalline hafnia", "design": {"dopant": "W", "codopant": "Ga", "share": 75}, "added_cations_1e14_per_cm2": {"Ga": 5.44, "W": 1.81}, "method": "Learned potentials made this structure. NEP89 quenched the two films, and PET-MAD relaxed them, and then, with every mass set to 25 u, melted the middle of the stack at 5000 K, held it at 3200 K for 4.5 ps, cooled it to 1400 K in 9 ps and then to 100 K, and relaxed it. r²SCAN at 500 eV (PAW, Γ point, dipole correction) then relaxed it for up to 12 steps, towards 0.12 eV/Å. Atoms tagged 0 stayed where the potentials put them, and those tagged 2 moved as one body. The undoped stacks' and crystalline oxides' values were calculated beforehand in the DFT code, with the same PAW files. A threshold shift is the vacuum step of a blank, which is the same stack with a layer of HfO₂, less this stack's.", "check_against_measurements": "This method missed its check: for six elements, differences between mean shifts were 0.32 V off, where 0.25 was allowed and predicting no change gives 0.44. That supports a large change's direction, and not its size. The other quantities are unchecked. No measured shift was compared for Ga. No measured shift was compared for W.", "limits": "There is no silicon channel, gate metal or fixed charge, and the layer was put at the interface by hand. The potentials have no explicit long-range electrostatics. PET-MAD's energies favour large dipoles more than r²SCAN's do, so it probably exaggerates differences between layers. The slab's free faces can set its gap. The melt's height is fixed by an assumed volume for each oxide, which the added thickness mostly repeats.", "note": "This is one small glass. Its step scatters from glass to glass by 0.6 to 1.2 V, depending on the layer, so only the mean of many is a prediction. A state's shares are as the DFT code divides it among the atoms, and another division would give other shares.", "zero_of_the_shifts": "The blank only adds HfO₂ to HfO₂, which should shift nothing, yet its vacuum step lies 0.26 ± 0.05 V from that of the stack with no layer, for an unknown cause. So the zero of these shifts is unsure by about that much, and those from the blank were mostly more negative than the measured ones.", "threshold_shift_of_all_cells_V": {"mean": 0.185, "standard_error": 0.071, "cells": 127, "mean_from_the_stack_with_no_layer": 0.453}, "r2SCAN": {"vacuum_step_hafnia_less_silica_eV": -1.244, "slab_gap_eV": 3.307, "highest_filled_state_shares": {"O": 0.95, "Si": 0.0, "Hf": 0.05, "Ga": 0.0, "W": 0.0}, "lowest_empty_state_shares": {"O": 0.39, "Si": 0.01, "Hf": 0.02, "Ga": 0.04, "W": 0.55}, "threshold_shift_V": 0.51, "largest_force_left_eV_per_angstrom": 0.084, "dopants": {"Ga": {"effective_coordination_number": 3.85, "oxygen_bond_angstrom": 1.842, "share_of_its_oxygens_on_Si": 0.52, "share_of_its_oxygens_on_Hf": 0.33}, "W": {"effective_coordination_number": 4.75, "oxygen_bond_angstrom": 1.856, "share_of_its_oxygens_on_Si": 0.2, "share_of_its_oxygens_on_Hf": 0.6}}, "Si_O_Si_bridges": 41, "oxygens_on_one_Si": 14, "O_O_bonds": 0}, "structure_from_the_learned_potentials": {"cell_angstrom": [10.5, 10.5, 29.0], "elements": "O O Si O O O O O O O Si O O O Si Si O O Si Si O O Si Si O O Si O Si Si O Si Si Si Si Si O Si Si O Si O Si O O O O O Si O O O O O O Si O O O O O O O Si O O Si O O O O O O Hf Hf Hf O O O Hf O O O O O Hf O O O Hf Hf Hf O O O Hf O O O O O Hf O O O O O O O Hf O O O O Hf O Hf O O Hf Hf O O O Hf O O O O O Hf O Hf Hf Hf Hf O Hf O O O Hf O Hf Ga O O O O O Ga O O O O O O Ga Ga Ga O O W Ga W O O", "tags": "10100010110100101111011010000011100011111111101011110000100000100001011122112221211122111112122221211212212122121111121221112222222111121112222111111111111111111111111", "positions_angstrom": [[5.934, 9.213, 11.16], [10.096, 2.97, 6.067], [1.578, 9.925, 11.201], [10.276, 7.886, 8.191], [8.275, 9.634, 7.547], [0.673, 5.413, 7.309], [7.562, 3.03, 10.475], [6.567, 9.819, 5.402], [0.63, 6.018, 9.633], [0.919, 0.545, 12.144], [7.968, 6.648, 6.416], [5.208, 1.869, 14.934], [10.433, 0.871, 7.612], [6.603, 4.826, 8.408], [9.01, 0.778, 15.165], [10.237, 1.318, 6.057], [5.497, 1.862, 11.494], [8.042, 8.212, 12.471], [7.118, 1.924, 11.603], [3.865, 2.724, 14.426], [8.426, 7.992, 5.56], [3.252, 3.053, 11.001], [6.73, 2.453, 14.666], [3.906, 7.888, 7.966], [9.908, 3.274, 17.107], [9.047, 0.356, 5.433], [1.273, 0.52, 8.443], [5.052, 3.951, 6.587], [8.095, 9.594, 5.934], [8.754, 8.41, 8.499], [5.456, 4.462, 10.838], [4.36, 8.889, 10.99], [2.944, 2.833, 9.45], [2.573, 0.771, 5.903], [4.541, 2.48, 7.038], [5.128, 10.182, 6.068], [3.249, 10.05, 11.188], [0.496, 4.845, 12.417], [7.551, 9.338, 11.293], [6.967, 7.936, 19.488], [6.876, 4.49, 10.004], [4.053, 7.777, 12.2], [4.693, 3.277, 11.642], [1.934, 4.004, 8.989], [4.503, 3.624, 13.209], [2.347, 10.496, 7.339], [7.324, 2.468, 13.154], [4.578, 6.407, 7.818], [0.406, 4.372, 9.53], [0.102, 3.951, 11.072], [7.778, 5.71, 10.528], [9.331, 0.002, 16.552], [7.896, 7.128, 7.985], [5.435, 1.147, 6.749], [3.135, 2.264, 6.242], [9.962, 4.317, 7.03], [1.994, 5.437, 12.22], [4.354, 2.448, 8.644], [2.32, 7.533, 7.728], [6.473, 6.124, 6.059], [8.878, 5.3, 6.306], [1.109, 0.936, 5.222], [4.126, 8.3, 9.51], [0.96, 6.769, 8.203], [9.624, 3.639, 8.476], [4.681, 8.892, 6.953], [5.628, 5.337, 7.21], [1.931, 1.625, 9.345], [3.78, 10.468, 5.144], [1.204, 8.464, 11.788], [0.505, 3.956, 13.764], [1.003, 9.937, 9.646], [5.802, 5.685, 21.846], [7.056, 2.183, 23.427], [10.281, 2.092, 18.92], [6.864, 2.13, 19.921], [8.525, 5.687, 22.032], [5.802, 2.183, 21.845], [5.764, 0.434, 23.802], [2.963, 5.665, 15.66], [5.763, 7.44, 23.802], [4.28, 0.487, 20.178], [3.902, 9.125, 17.966], [3.75, 6.202, 17.331], [0.51, 3.935, 23.794], [9.641, 7.435, 22.32], [1.49, 8.095, 17.225], [7.241, 4.256, 19.616], [7.095, 0.11, 20.056], [10.229, 6.699, 17.09], [5.423, 9.361, 19.494], [7.059, 9.182, 23.427], [8.96, 5.363, 15.884], [3.277, 2.186, 22.042], [5.805, 9.18, 21.844], [9.639, 3.935, 22.319], [0.51, 0.434, 23.794], [8.272, 2.236, 18.513], [8.526, 9.184, 22.034], [1.232, 10.217, 15.298], [4.253, 7.644, 20.126], [4.389, 7.438, 22.332], [9.306, 7.421, 20.337], [8.206, 7.433, 23.85], [2.951, 3.935, 23.854], [6.185, 10.116, 17.748], [5.763, 3.937, 23.802], [1.412, 6.152, 19.008], [8.204, 3.935, 23.846], [1.802, 9.184, 23.427], [8.912, 10.218, 13.974], [0.509, 7.435, 23.794], [5.061, 6.309, 14.838], [9.71, 0.465, 20.115], [7.735, 6.146, 19.983], [7.586, 1.412, 15.537], [3.587, 2.099, 19.114], [0.553, 5.679, 21.838], [10.099, 3.792, 20.173], [1.803, 5.683, 23.426], [7.058, 5.685, 23.427], [5.462, 2.55, 18.718], [6.638, 5.652, 17.06], [8.908, 5.775, 18.385], [9.64, 0.436, 22.321], [3.274, 9.188, 22.041], [2.95, 0.436, 23.856], [3.275, 5.687, 22.04], [0.549, 2.183, 21.84], [8.206, 0.434, 23.849], [4.391, 0.436, 22.333], [6.938, 3.82, 15.52], [1.558, 4.582, 20.128], [8.667, 9.25, 19.663], [2.993, 7.422, 18.584], [4.391, 3.938, 22.33], [1.644, 2.9, 18.929], [4.706, 10.44, 16.582], [2.762, 1.684, 14.036], [0.552, 9.18, 21.839], [8.523, 2.184, 22.033], [1.804, 2.185, 23.426], [2.949, 7.435, 23.855], [8.016, 4.103, 17.542], [2.17, 7.176, 12.504], [8.386, 8.815, 10.012], [2.65, 7.209, 14.337], [7.338, 5.502, 13.53], [10.061, 8.001, 15.525], [7.41, 7.622, 15.193], [10.354, 4.021, 15.445], [1.058, 5.398, 16.205], [3.519, 1.332, 17.313], [4.784, 9.395, 14.907], [10.162, 1.856, 14.774], [0.937, 0.387, 18.032], [7.789, 0.444, 11.464], [4.355, 7.929, 14.076], [8.27, 6.28, 12.13], [1.097, 1.073, 13.848], [9.985, 6.106, 12.622], [3.507, 3.936, 20.242], [0.497, 9.658, 16.827], [8.801, 8.462, 14.265], [6.843, 5.924, 15.256], [9.692, 8.588, 18.058], [3.425, 3.797, 15.528]]}, "structure_after_r2SCAN": {"cell_angstrom": [10.5, 10.5, 29.0], "elements": "O O Si O O O O O O O Si O O O Si Si O O Si Si O O Si Si O O Si O Si Si O Si Si Si Si Si O Si Si O Si O Si O O O O O Si O O O O O O Si O O O O O O O Si O O Si O O O O O O Hf Hf Hf O O O Hf O O O O O Hf O O O Hf Hf Hf O O O Hf O O O O O Hf O O O O O O O Hf O O O O Hf O Hf O O Hf Hf O O O Hf O O O O O Hf O Hf Hf Hf Hf O Hf O O O Hf O Hf Ga O O O O O Ga O O O O O O Ga Ga Ga O O W Ga W O O", "tags": "10100010110100101111011010000011100011111111101011110000100000100001011122112221211122111112122221211212212122121111121221112222222111121112222111111111111111111111111", "positions_angstrom": [[5.999, 9.314, 11.114], [10.096, 2.97, 6.067], [1.637, 9.994, 11.157], [10.276, 7.886, 8.191], [8.275, 9.634, 7.547], [0.673, 5.413, 7.309], [7.633, 3.108, 10.414], [6.567, 9.819, 5.402], [0.618, 6.009, 9.62], [0.983, 0.682, 12.011], [7.968, 6.648, 6.416], [5.405, 1.924, 14.79], [10.433, 0.871, 7.612], [6.603, 4.826, 8.408], [9.174, 0.977, 15.077], [10.237, 1.318, 6.057], [5.586, 1.944, 11.475], [8.161, 8.326, 12.417], [7.207, 2.011, 11.543], [4.018, 2.76, 14.347], [8.426, 7.992, 5.56], [3.307, 3.076, 10.982], [6.887, 2.617, 14.568], [3.906, 7.888, 7.966], [10.1, 3.37, 16.878], [9.047, 0.356, 5.433], [1.273, 0.52, 8.443], [5.052, 3.951, 6.587], [8.095, 9.594, 5.934], [8.754, 8.41, 8.499], [5.518, 4.535, 10.81], [4.429, 8.978, 10.926], [2.954, 2.835, 9.445], [2.573, 0.771, 5.903], [4.541, 2.48, 7.038], [5.128, 10.182, 6.068], [3.308, 10.126, 11.13], [0.697, 4.897, 12.274], [7.613, 9.431, 11.258], [7.117, 8.091, 19.1], [6.939, 4.565, 9.988], [4.134, 7.816, 12.064], [4.755, 3.347, 11.595], [1.959, 4.004, 8.947], [4.597, 3.731, 13.159], [2.347, 10.496, 7.339], [7.48, 2.592, 13.065], [4.578, 6.407, 7.818], [0.428, 4.36, 9.488], [0.192, 3.924, 11.034], [7.862, 5.78, 10.482], [9.58, 0.243, 16.46], [7.896, 7.128, 7.985], [5.435, 1.147, 6.749], [3.135, 2.264, 6.242], [9.962, 4.317, 7.03], [2.149, 5.528, 11.932], [4.354, 2.448, 8.644], [2.32, 7.533, 7.728], [6.473, 6.124, 6.059], [8.878, 5.3, 6.306], [1.109, 0.936, 5.222], [4.166, 8.365, 9.469], [0.96, 6.769, 8.203], [9.624, 3.639, 8.476], [4.681, 8.892, 6.953], [5.628, 5.337, 7.21], [1.93, 1.631, 9.346], [3.78, 10.468, 5.144], [1.263, 8.577, 11.831], [0.899, 4.072, 13.653], [1.038, 9.917, 9.62], [5.945, 5.839, 21.489], [7.199, 2.337, 23.071], [10.491, 2.216, 18.658], [6.98, 2.254, 19.591], [8.668, 5.841, 21.676], [5.945, 2.338, 21.489], [5.907, 0.588, 23.446], [3.162, 5.672, 15.486], [5.906, 7.594, 23.445], [4.473, 0.673, 19.809], [4.143, 9.202, 17.61], [3.931, 6.244, 17.144], [0.653, 4.09, 23.437], [9.784, 7.589, 21.964], [1.714, 8.221, 16.927], [7.426, 4.355, 19.366], [7.251, 0.244, 19.746], [10.436, 6.811, 16.872], [5.605, 9.506, 19.15], [7.202, 9.336, 23.071], [9.123, 5.445, 15.66], [3.42, 2.34, 21.685], [5.948, 9.334, 21.487], [9.782, 4.089, 21.963], [0.653, 0.589, 23.438], [8.478, 2.353, 18.293], [8.669, 9.338, 21.677], [1.369, 10.366, 15.077], [4.423, 7.8, 19.821], [4.532, 7.592, 21.975], [9.41, 7.566, 19.997], [8.349, 7.588, 23.494], [3.094, 4.09, 23.497], [6.4, 10.29, 17.425], [5.906, 4.092, 23.446], [1.553, 6.324, 18.698], [8.347, 4.089, 23.489], [1.944, 9.338, 23.071], [8.896, 10.401, 13.933], [0.652, 7.589, 23.438], [5.21, 6.399, 14.721], [9.876, 0.581, 19.799], [7.855, 6.286, 19.615], [7.823, 1.723, 15.519], [3.78, 2.254, 18.704], [0.696, 5.833, 21.481], [10.3, 3.933, 19.834], [1.946, 5.837, 23.069], [7.201, 5.839, 23.07], [5.655, 2.726, 18.3], [6.858, 5.832, 16.974], [9.132, 5.854, 18.137], [9.783, 0.59, 21.965], [3.417, 9.342, 21.685], [3.093, 0.59, 23.5], [3.418, 5.841, 21.683], [0.692, 2.337, 21.483], [8.349, 0.588, 23.492], [4.534, 0.59, 21.976], [6.953, 4.013, 15.382], [1.745, 4.73, 19.787], [8.811, 9.4, 19.339], [3.187, 7.561, 18.287], [4.534, 4.092, 21.974], [1.845, 3.067, 18.572], [4.927, 10.554, 16.243], [2.969, 1.697, 13.876], [0.694, 9.335, 21.483], [8.666, 2.338, 21.677], [1.946, 2.339, 23.069], [3.092, 7.59, 23.498], [8.2, 4.177, 17.309], [2.259, 7.235, 12.389], [8.423, 8.849, 9.996], [2.788, 7.222, 14.197], [7.49, 5.686, 13.432], [10.227, 8.136, 15.321], [7.54, 7.797, 15.148], [10.559, 4.14, 15.252], [1.247, 5.499, 16.027], [3.682, 1.394, 16.96], [4.993, 9.474, 14.591], [10.304, 2.024, 14.557], [1.25, 0.457, 17.862], [7.872, 0.534, 11.39], [4.482, 7.962, 13.909], [8.456, 6.394, 12.038], [1.254, 1.233, 13.687], [10.157, 6.122, 12.533], [3.702, 4.093, 19.893], [0.724, 9.79, 16.639], [8.905, 8.642, 14.183], [7.005, 6.092, 15.159], [9.936, 8.709, 17.804], [3.576, 3.782, 15.49]]}, "run_times": ["melt and quench of 2 cells with the learned potential PET-MAD, 64 runs (167 atoms): 2,090 to 6,713 s each on 4 vCPUs (AMD EPYC, Intel Xeon).", "r²SCAN relaxation, 127 runs (167 atoms): 114 to 1,337 s each on 16 vCPUs (AMD EPYC, Intel Xeon).", "HSE06 single point, 4 runs (167 atoms): 432 to 1,443 s each on 16 vCPUs (AMD EPYC, Intel Xeon)."]}